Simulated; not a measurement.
{"series": "Loss of I from BIₙH₃₋ₙ as a radical, in the gas", "what_changes": "the number of I ligands, n", "about": "These values are gathered from the members' own records, and the series may have further members that aren't given here. A pair of members is compared in the methods that have both. The methods disagree on it if two put it in opposite orders, each by more than any stated margin, and it's otherwise too close to tell if one is within that margin. Signs are counted likewise. A percentage is null where the mean size is within the margin. Agreement between methods doesn't show that they're right.", "quantities": [{"quantity": "the reaction's enthalpy at 298 K, in kJ/mol", "methods_and_checks": ["Single points, in Gaussian bases, on PBE0-D3(BJ) structures, with shared vibrational and spin–orbit terms. CCSD(T) is in a triple-zeta basis, with MP2's correction to quadruple zeta. A member may never have been made. The check that follows covers only the members that are marked as within it. On 36 measured main-group bond enthalpies (nearly all to H, halogens or alkyls, and none of them to Ga or In), ωB97M-V is off by a mean of 10 kJ/mol (3.1%), and passes the marks that were set beforehand."], "members": [{"member": "BH2I", "ωB97M-V": 355.2, "PBE0-D3(BJ)": 359.5, "r²SCAN-D4": 351.0, "ωB97M(2)": 362.0, "CCSD(T)": 359.8}, {"member": "BHI2", "ωB97M-V": 337.8, "PBE0-D3(BJ)": 340.0, "r²SCAN-D4": 329.0, "ωB97M(2)": 346.4, "CCSD(T)": 341.7}], "agreement": {"margin": 4.0, "all methods": {"on_each_member's_sign": {"agree": 2, "disagree": 0}, "on_each_pair's_order": {"agree": 1, "disagree": 0}}, "PBE0-D3(BJ) against ωB97M-V": {"on_each_member's_sign": {"agree": 2, "disagree": 0}, "on_each_pair's_order": {"agree": 1, "disagree": 0}, "mean_difference": 3.25, "mean_absolute_difference_as_percent_of_the_mean_size": 0.9, "mean_absolute_difference_in_changes_between_members_as_percent_of_their_mean_size": 12.1}, "r²SCAN-D4 against ωB97M-V": {"on_each_member's_sign": {"agree": 2, "disagree": 0}, "on_each_pair's_order": {"agree": 1, "disagree": 0}, "mean_difference": -6.5, "mean_absolute_difference_as_percent_of_the_mean_size": 1.9, "mean_absolute_difference_in_changes_between_members_as_percent_of_their_mean_size": 26.4}, "ωB97M(2) against ωB97M-V": {"on_each_member's_sign": {"agree": 2, "disagree": 0}, "on_each_pair's_order": {"agree": 1, "disagree": 0}, "mean_difference": 7.7, "mean_absolute_difference_as_percent_of_the_mean_size": 2.2, "mean_absolute_difference_in_changes_between_members_as_percent_of_their_mean_size": 10.3}, "CCSD(T) against ωB97M-V": {"on_each_member's_sign": {"agree": 2, "disagree": 0}, "on_each_pair's_order": {"agree": 1, "disagree": 0}, "mean_difference": 4.25, "mean_absolute_difference_as_percent_of_the_mean_size": 1.2, "mean_absolute_difference_in_changes_between_members_as_percent_of_their_mean_size": 4.0}}}, {"quantity": "the length of the bond that breaks, in Å", "methods_and_checks": ["Relaxed in PBE0-D3(BJ), in the DFT code. On 33 measured gas-phase bond lengths, PBE0-D3(BJ) is off by a mean of 0.009 Å (0.5%), and passes the marks that were set beforehand."], "members": [{"member": "BH2I", "PBE0-D3(BJ)": 2.1}, {"member": "BHI2", "PBE0-D3(BJ)": 2.101}]}]}